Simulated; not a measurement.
{"fragment": "AlH(N(CH3)3)", "formula": "AlC3H10N", "face": "D0₂₃-ZrAl₃(110)", "about": "Part of a network of reactions for the thermal atomic layer deposition of ZrAl3 on itself. The slab was cut from the crystal at rev-vdW-DF2's lattice (a = 4.007, c = 17.296 Å), and is 8.6 Å thick, with its lowest 57% of atoms held and Al outermost. In rev-vdW-DF2 it had the lowest surface energy of 26 endings of 5 low-index faces that aren't polar, each in its smallest cell, at chemical potentials midway between those of the film's equilibria with its two neighbouring solids. In rev-vdW-DF2's tests of this slab with Cl, CO and an adatom, a finer k-mesh than the energies' moved an energy of adsorption by up to 0.03 eV (1.9%), a wider cell (where the site was the same) by 0.01 eV (0.7%), and more held layers by 0.05 eV (3.6%), where the percentages are of those energies' mean size. The film is taken to be this form of the crystal, though it may grow in another, or be amorphous.", "method": "Plane-wave PAW DFT. rev-vdW-DF2 made the structures and vibrations, from starts that learned potentials proposed, and r²SCAN+rVV10, optB88-vdW and RPBE are single points on those structures. optB88-vdW is close kin to rev-vdW-DF2, so their agreement shows little, and RPBE has no dispersion, so it binds large fragments too weakly. A star marks what is adsorbed. Each fragment is alone in its cell on a clean face, where a film that grows is crowded and rough. Energies are electronic, with no zero-point energy unless they say so. The slab is Al66Zr18, with its lowest 48 atoms held, in a cell of 1.47 nm² by 27.5 Å, with a dipole correction. Its k-mesh is 2×2 shifted for structures and 3×3 shifted for energies, which are extrapolated from a Gaussian smearing of 0.2 eV. Each energy had a search for lower electronic states. rev-vdW-DF2's also tested for a magnet, and the other methods have spin only where it found one. Free molecules and solids were relaxed in rev-vdW-DF2 too, in cells and meshes of their own, and each method has one cutoff for them and the slab. Atoms count as bonded within 1.22 times the sum of their covalent radii plus 0.1 Å, and hollows of different stacking aren't told apart. Wavenumbers are with the slab held still, so by the reduced mass the stretch of a bond to one of its atoms is too low, by up to about half where that atom is much the lighter.", "search": "The learned potential PET-MAD relaxed 112 starts, which were made by docking it at random sites. It then tried 96 changes to the lowest. Another learned potential relaxed 144 more starts. DFT relaxed 5 of the proposed structures.", "known_errors": ["Against 9 binding energies of H, O and small molecules on Ru, Rh and Ir, derived from measurements, the mean absolute error was 0.33 eV (29% of the mean size) in rev-vdW-DF2, 0.49 (43%) in r²SCAN+rVV10, 0.33 (29%) in optB88-vdW and 0.29 (25%) in RPBE. In rev-vdW-DF2, all of them were too strong. RPBE's error is mostly that of NH₃ and two alkanes, which it binds too weakly or not at all. In rev-vdW-DF2, 7 differences between them of over 0.2 eV (0.61 on average) were 25% off, and 100% had the right sign. So rev-vdW-DF2 missed our pass mark (0.2 eV and 25%, with differences under 50% off and 85% right in sign). Trends between faces are barely tested. No measured case had a halogen, a precursor or a large ligand, or was on Mo or a compound.", "In all 26 whole reactions that were checked against tabulated enthalpies (of metal halides, carbonyls and RuO₄), all four methods put the way from the gaseous precursor to the film too far uphill, by a mean 1.6 to 1.9 eV a molecule (47% to 57% of the mean size). Their spread doesn't show this error, and how it's shared among the steps is unknown.", "A random 75 early fragments were searched again, about three times as hard and from another seed. In rev-vdW-DF2 that found a state over 0.1 eV lower (3% of a mean formation energy) in 6 of them, by at most 0.8 eV. The larger ones among them had had about 50 to 65 starts on PET-MAD, where later ones have 112."], "first_starts_that_became_something_else_on_PET-MAD": {"Al(N(CH3)3)* + H*": 9}, "formation_energy_eV": {"reaction": "Al(solid) + 3 CH4(g) + NH3(g) → AlH(N(CH3)3)* + 2.5 H2(g)", "rev-vdW-DF2": 1.5, "r²SCAN+rVV10": 1.73, "optB88-vdW": 1.41, "RPBE": 2.84, "range": "1.43 eV, 76% of their mean size (0.32 eV without RPBE)", "signs": "agree"}, "in_rev-vdW-DF2": {"bonded": "Al to 3 Al and 1 Zr; H to 1 Al", "bonds_to_the_slab_Å": {"Al1–Al(s)": [2.63, 2.71, 3.14], "Al1–Zr(s)": [2.75], "H15–Al(s)": [1.89]}, "own_bonds_Å": {"Al1–N6": 2.09, "C2–N6": 1.49, "N6–C7": 1.49, "N6–C11": 1.49, "Al1–H15": 1.73}, "bader_charge_e": -0.26, "bader_charges_e": {"Al1": 0.67, "C2": 0.28, "N6": -1.14, "C7": 0.27, "C11": 0.28}, "work_function_eV": {"clean": 4.21, "with_it": 3.1}, "d_band_centre_of_the_bonded_atoms_when_clean_eV": 1.24, "largest_move_of_a_slab_atom_Å": 0.17, "wavenumbers_cm-1": "45 55 60 95 130 175 219 244 277 294 301 336 410 412 492 541 794 942 975 980 1031 1079 1082 1210 1219 1226 1334 1387 1388 1420 1421 1429 1430 1448 1451 1457 2917 2921 2925 2996 2997 3010 3021 3040 3042", "structure_Å": "Al1 0.00 0.00 1.15; C2 -0.39 1.92 3.36; H3 -1.44 1.61 3.30; H4 -0.16 2.28 4.38; H5 -0.22 2.74 2.65; N6 0.50 0.78 3.02; C7 1.91 1.23 3.06; H8 2.16 1.62 4.06; H9 2.57 0.38 2.83; H10 2.07 2.01 2.30; C11 0.29 -0.31 4.01; H12 0.94 -1.16 3.76; H13 -0.75 -0.64 3.98; H14 0.54 0.05 5.02; H15 -1.68 0.13 1.52; Zr(s) 0.58 0.21 -1.53; Al(s) 1.06 -2.30 0.16; Al(s) -2.14 0.72 -0.21; Al(s) -0.02 2.77 -0.33"}, "run_times": ["a search for a fragment's poses with the learned potential PET-MAD (99 atoms): 505 s on 16 vCPUs (Intel Xeon).", "relaxations with a learned potential, and not DFT (99 atoms): 40 s on one shared H100.", "rev-vdW-DF2 relaxation of a slab, 6 runs (84 to 99 atoms): 34 to 528 s each on 16 vCPUs (AMD EPYC, Intel Xeon).", "rev-vdW-DF2 single point on a slab, with a search for lower electronic states, 3 runs (84 to 99 atoms): 20 to 343 s each on 16 vCPUs (AMD EPYC).", "r²SCAN+rVV10 single point on a slab, with a search for lower electronic states, 2 runs (84 to 99 atoms): 112 to 161 s each on 16 vCPUs (AMD EPYC).", "optB88-vdW single point on a slab, with a search for lower electronic states, 2 runs (84 to 99 atoms): 48 to 71 s each on 16 vCPUs (AMD EPYC).", "RPBE single point on a slab, with a search for lower electronic states, 2 runs (84 to 99 atoms): 30 to 130 s each on 16 vCPUs (AMD EPYC, Intel Xeon).", "rev-vdW-DF2 force constants of an adsorbate by finite differences in the DFT code, 3 runs (99 atoms): 460 to 746 s each on 16 vCPUs (AMD EPYC)."]}